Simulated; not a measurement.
{"formula": "Mg3BiN", "space_group": "Pm-3m", "property": "point defect", "of": {"defect": "Te on Bi's site"}, "method": {"name": "r²SCAN supercell at one k-point, searched from several starting structures in PBEsol, corrected for its size, and set against HSE06's band edges", "program": "VASP 6.6.1, with our DFT code for the band edges and the permittivity, and pydefect 0.10.1 for the correction"}, "notes": ["Charges from +1 to −1 were calculated, in a supercell of 50 atoms whose images lie 9.8 Å apart. There, at one mean-value k-point, away from Γ, VASP relaxed nine defect structures with PBEsol, and then, with r²SCAN, the best at each charge that the defect held. A relaxation stops, often at its first step in the second functional, once it is predicted to gain under 4 meV more in the first or 8 meV in the second, and that gain is counted. One that runs out of steps may have up to 50 meV left. The size correction (after Kumagai and Oba) uses a static permittivity of 27.", "Only the nearest neighbours are listed, so longer bonds may be left out.", "The remaining notes are on the crystal's structure and ground state.", "Without spin–orbit coupling, the gap in r²SCAN of a compound of Pb, Bi or Po can be far wider than the real one, as it is in PbTe and Bi₂Te₃.", "With spin–orbit coupling a gap in r²SCAN is usually too narrow, so it needn't be nearer the real one than the gap without."], "caution": "Some of these results are doubtful; see the notes after them.", "values": {"host_band_gap_eV": 1.26, "stable_charges": [1, 0], "transition_levels": [{"charges": "+1/0", "above_valence_band_eV": 1.26, "below_conduction_band_eV": 0.0, "kind": "shallow donor"}], "formation_energy_with_fermi_level_at_valence_band_top_eV": {"+1": -0.57, "0": 0.69}, "formation_energy_with_fermi_level_in_mid_gap_eV": 0.06, "growth_for_these_energies": {"favours_the_defect": "most", "chemical_potentials_from_elements_at_0_K_eV": {"Te": -2.12, "Bi": -0.87}, "in_equilibrium_with": ["elemental Mg", "solid Mg₃N₂ from the Materials Project", "solid MgTe from the Materials Project"]}}, "structure": {"cell": {"a": 4.396}, "sites": [["Mg", "3c", 0, 0.5, 0.5], ["Bi", "1a", 0, 0, 0], ["N", "1b", 0.5, 0.5, 0.5]], "relaxed_in": "r²SCAN", "starting_structure": "a calculated one from the Open Quantum Materials Database"}, "ground_state": {"method": "r²SCAN", "program": "our DFT code", "energy_above_hull_meV_per_atom": 0, "magnetic_order": "none"}, "notes_on_the_results": {"notes": ["Aligned by the mean electrostatic potential, HSE06's valence-band top lies 0.27 eV below r²SCAN's, and its conduction-band bottom 0.08 eV below r²SCAN's, whose gap is 1.07 eV with the supercell's settings. These values leave out spin–orbit coupling, which narrows the ground state's gap by 0.41 eV. Unless it is said below, a deep level stays put while those edges move, so its depth changes by that edge's shift.", "The level (+1/0) is shallow: no deeper state of its electron was found by a search that began in PBEsol, and a hydrogen-like model with a calculated band mass of 0.23 free-electron masses binds it by under 0.01 eV.", "At a charge of +1, it has 12 Mg at 3.14 Å and 8 N at 3.78 Å, where Bi had 12 Mg at 3.11 Å and 8 N at 3.81 Å.", "At a charge of −1 the extra electrons spread widely from each of the search's usual starting structures that settled in PBEsol, whose conduction band lies too low. So three distorted starting structures were relaxed again at a k-point where that band lies 0.35 eV higher. None gave a settled structure with those electrons localised in the gap. A DX centre isn't ruled out.", "N₂ is taken as no richer than at 1000 K and 1 bar, and all else is at 0 K. With the Fermi level less than 0.57 eV above the valence-band top its energy is below zero, so it would form until it had pushed the Fermi level back."], "on_the_method": {"known_error": "Twenty donors' levels were 0.15 eV from measured ones on average, but the seven deeper than 0.1 eV were 0.4 off and the worst 1.4; formation energies were 0.5 eV off for Schottky and Frenkel pairs, nearly all in halides, and a like calculation of neutral oxygen vacancies was 0.8 eV off."}}, "run_times": {"this_property": ["Our DFT code, r²SCAN single point (5 atoms, 108 k-points): 5 s on 4 vCPUs (AMD EPYC).", "Our DFT code, HSE06 single point with band energies (5 atoms, 256 k-points, bands at 3 k-points): 24 s on 16 vCPUs (Intel Xeon).", "Our DFT code, r²SCAN single point with band energies (5 atoms, 256 k-points, bands at 4 k-points): 8 s on 4 vCPUs (Intel Xeon).", "Our DFT code, r²SCAN DFPT Γ-point phonons, permittivity and Born charges with their ground state (5 atoms, 256 k-points, 2,048-point k-mesh for the density and further k-points of its own for the field's response): 2.0 min on 4 vCPUs (Intel Xeon).", "pydefect, finite-size charge corrections, 8 runs: 2 s each on 4 vCPUs (Intel Xeon), summing to 16 s.", "Its runs, timed or not, include those on the perfect crystal, and any on an element, but not those behind its hull of competing phases."]}}